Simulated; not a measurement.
{"formula": "LaCuSnTeSe2", "space_group": "Cmcm", "property": "spin–orbit splittings at the band edges", "method": {"name": "r²SCAN with spin–orbit coupling", "program": "dft", "known_error": "In our tests on 11 semiconductors with no atom heavier than tellurium, r²SCAN's split-off energies were typically 5% under the measured ones (in Carrier and Wei, arXiv:cond-mat/0403409), while its gaps are usually too narrow, and its spin splittings have had only one test against measurement (Sakano et al., arXiv:1205.3005)."}, "notes": ["The bands, and so the gap, were made self-consistent with spin–orbit coupling, with no atom moved.", "The crystal has an inversion, which with time reversal keeps every level twofold, so no band's spins are split.", "Coordinates of k are in the reciprocal axes of the conventional cell.", "The remaining notes are on the crystal's structure and ground state.", "r²SCAN+rVV10 puts Cu's and Ag's filled d levels too high, so such a compound's gap is typically 0.6 to 1.1 eV too narrow, and can close."], "values": {"r²SCAN_gap_without_the_coupling_eV": 1.06, "r²SCAN_gap_with_the_coupling_eV": 1.0, "valence_top_at": "zone-boundary point k = (0, 1, 0)", "conduction_bottom_at": "near k = (0.34, 0.99, 0)", "valence_spin_splitting_meV": 0, "valence_spin_splitting_coefficient_α_eV_Å": 0, "conduction_spin_splitting_meV": 0, "conduction_spin_splitting_coefficient_α_eV_Å": 0}, "structure": {"cell": {"a": 4.181, "b": 13.525, "c": 11.672}, "sites": [["La", "4a", 0, 0, 0], ["Cu", "4c", 0, 0.4705, 0.25], ["Sn", "4c", 0, 0.7825, 0.25], ["Te", "4c", 0, 0.0936, 0.25], ["Se", "8f", 0, 0.3594, 0.0836]], "relaxed_in": "r²SCAN+rVV10", "starting_structure": "a calculated one from the Open Quantum Materials Database"}, "ground_state": {"method": "r²SCAN+rVV10", "program": "dft", "energy_above_hull_meV_per_atom": 131, "magnetic_order": "none"}, "notes_on_the_results": {"notes": ["Without the coupling, neither edge is a threefold level that lies clear of the other bands, so no split-off energy is given."]}, "run_times": {"this_property": ["r²SCAN single point, 2 runs (12 atoms): 18 s (40 k-points) and 18 s (108 k-points) on 4 vCPUs (AMD EPYC).", "r²SCAN single point with band energies (12 atoms, 40 k-points, bands at 58 k-points): 13 s on 16 vCPUs (AMD EPYC).", "r²SCAN single point with band energies, 2 runs (12 atoms, 40 k-points): 13 s (bands at 8 k-points) and 30 s (bands at 36 k-points) on 4 vCPUs (AMD EPYC).", "r²SCAN+SOC single point with band energies (12 atoms, 40 k-points, with a search for the band edges over many further k-points): 31 s on 16 vCPUs (AMD EPYC).", "Together these used 17 vCPU-minutes."]}}